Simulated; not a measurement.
{"series": "Core levels after a step on hydroxylated anatase TiO₂(001), with 4.7 terminal OH per nm²: Ti(NEt₂)₄ loses one NEt₂ after another, the first as it arrives from the gas", "what_changes": "the number of ligands already lost", "about": "These values are gathered from the members' own records, and the series may have further members that aren't given here. A pair of members is compared in the methods that have both. The methods disagree on it if two put it in opposite orders, each by more than any stated margin, and it's otherwise too close to tell if one is within that margin. Signs are counted likewise. A percentage is null where the mean size is within the margin. Agreement between methods doesn't show that they're right.", "quantities": [{"quantity": "Ti 2p3/2 binding energy from the clean face's vacuum level, in eV", "methods_and_checks": ["Plane-wave PAW DFT in VASP 6.6.1, as the difference of total energies with and without a core hole, corrected on a surface for the hole's periodic images. Each functional takes the same structure, which r²SCAN+rVV10 in our DFT code relaxed, mostly from a learned potential's proposal. Each element's binding energies are tied to one measured line, so the functionals' agreement on their size shows little, and it's their changes between members that test them. The runs have a frozen core, and on our test molecules r²SCAN's 2p shifts of Al, Si, P and S were on average 6 to 7% larger than all-electron PySCF's, by up to 0.6 eV, and some metals' were off by as large a share or more. A small shift whose initial- and final-state parts nearly cancel can be off by a larger one. A member with unlike atoms of an element gives the sort that its note names. Unless the quantity names an element, that atom can be of another element from one member to the next, as the one that binds comes first. Outside metals each face has its own zero, its vacuum level, so a change of binding energy between faces includes that of their potentials, and spectra wouldn't show it as it stands. Members can differ in their site and coverage, and their own records have the known errors."], "members": [{"member": "0", "note": "2p3/2 of Ti in C12H30N3Ti, bonded to 3 N, and to O of the surface; its sort is unchecked against measurements", "r²SCAN": 460.78, "HSE06": 460.75, "PBEsol": 460.49}, {"member": "1", "note": "2p3/2 of Ti in C8H20N2Ti, bonded to 2 N, and to 2 O of the surface; its sort is unchecked against measurements", "r²SCAN": 461.88, "HSE06": 461.93, "PBEsol": 461.58}], "agreement": {"margin": 0.1, "all methods": {"on_each_member's_sign": {"agree": 2, "disagree": 0}, "on_each_pair's_order": {"agree": 1, "disagree": 0}}, "HSE06 against r²SCAN": {"on_each_member's_sign": {"agree": 2, "disagree": 0}, "on_each_pair's_order": {"agree": 1, "disagree": 0}, "mean_difference": 0.01, "mean_absolute_difference_as_percent_of_the_mean_size": 0.0, "mean_absolute_difference_in_changes_between_members_as_percent_of_their_mean_size": 7.3}, "PBEsol against r²SCAN": {"on_each_member's_sign": {"agree": 2, "disagree": 0}, "on_each_pair's_order": {"agree": 1, "disagree": 0}, "mean_difference": -0.295, "mean_absolute_difference_as_percent_of_the_mean_size": 0.1, "mean_absolute_difference_in_changes_between_members_as_percent_of_their_mean_size": 0.9}}}, {"quantity": "N 1s binding energy from the clean face's vacuum level, in eV", "methods_and_checks": ["Plane-wave PAW DFT in VASP 6.6.1, as the difference of total energies with and without a core hole, corrected on a surface for the hole's periodic images. Each functional takes the same structure, which r²SCAN+rVV10 in our DFT code relaxed, mostly from a learned potential's proposal. Each element's binding energies are tied to one measured line, so the functionals' agreement on their size shows little, and it's their changes between members that test them. The runs have a frozen core, and on our test molecules r²SCAN's 2p shifts of Al, Si, P and S were on average 6 to 7% larger than all-electron PySCF's, by up to 0.6 eV, and some metals' were off by as large a share or more. A small shift whose initial- and final-state parts nearly cancel can be off by a larger one. A member with unlike atoms of an element gives the sort that its note names. Unless the quantity names an element, that atom can be of another element from one member to the next, as the one that binds comes first. Outside metals each face has its own zero, its vacuum level, so a change of binding energy between faces includes that of their potentials, and spectra wouldn't show it as it stands. Members can differ in their site and coverage, and their own records have the known errors."], "members": [{"member": "0", "note": "1s of N in C12H30N3Ti, bonded to 2 C and Ti; its sort is unchecked against measurements", "r²SCAN": 402.65, "HSE06": 402.7, "PBEsol": 402.82}, {"member": "1", "note": "1s of N in C8H20N2Ti, bonded to 2 C and Ti; its sort is unchecked against measurements", "r²SCAN": 402.98, "HSE06": 403.05, "PBEsol": 403.14}], "agreement": {"margin": 0.1, "all methods": {"on_each_member's_sign": {"agree": 2, "disagree": 0}, "on_each_pair's_order": {"agree": 1, "disagree": 0}}, "HSE06 against r²SCAN": {"on_each_member's_sign": {"agree": 2, "disagree": 0}, "on_each_pair's_order": {"agree": 1, "disagree": 0}, "mean_difference": 0.06, "mean_absolute_difference_as_percent_of_the_mean_size": 0.0, "mean_absolute_difference_in_changes_between_members_as_percent_of_their_mean_size": 6.1}, "PBEsol against r²SCAN": {"on_each_member's_sign": {"agree": 2, "disagree": 0}, "on_each_pair's_order": {"agree": 1, "disagree": 0}, "mean_difference": 0.165, "mean_absolute_difference_as_percent_of_the_mean_size": 0.0, "mean_absolute_difference_in_changes_between_members_as_percent_of_their_mean_size": 3.0}}}, {"quantity": "C 1s binding energy from the clean face's vacuum level, in eV", "methods_and_checks": ["Plane-wave PAW DFT in VASP 6.6.1, as the difference of total energies with and without a core hole, corrected on a surface for the hole's periodic images. Each functional takes the same structure, which r²SCAN+rVV10 in our DFT code relaxed, mostly from a learned potential's proposal. Each element's binding energies are tied to one measured line, so the functionals' agreement on their size shows little, and it's their changes between members that test them. The runs have a frozen core, and on our test molecules r²SCAN's 2p shifts of Al, Si, P and S were on average 6 to 7% larger than all-electron PySCF's, by up to 0.6 eV, and some metals' were off by as large a share or more. A small shift whose initial- and final-state parts nearly cancel can be off by a larger one. A member with unlike atoms of an element gives the sort that its note names. Unless the quantity names an element, that atom can be of another element from one member to the next, as the one that binds comes first. Outside metals each face has its own zero, its vacuum level, so a change of binding energy between faces includes that of their potentials, and spectra wouldn't show it as it stands. Members can differ in their site and coverage, and their own records have the known errors."], "members": [{"member": "0", "note": "1s of C in C12H30N3Ti, bonded to 2 H, N and C; its sort is unchecked against measurements", "r²SCAN": 290.65, "HSE06": 290.69, "PBEsol": 290.65}, {"member": "1", "note": "1s of C in C8H20N2Ti, bonded to 2 H, N and C; its sort is unchecked against measurements", "r²SCAN": 291.01, "HSE06": 291.05, "PBEsol": 291.01}], "agreement": {"margin": 0.1, "all methods": {"on_each_member's_sign": {"agree": 2, "disagree": 0}, "on_each_pair's_order": {"agree": 1, "disagree": 0}}, "HSE06 against r²SCAN": {"on_each_member's_sign": {"agree": 2, "disagree": 0}, "on_each_pair's_order": {"agree": 1, "disagree": 0}, "mean_difference": 0.04, "mean_absolute_difference_as_percent_of_the_mean_size": 0.0, "mean_absolute_difference_in_changes_between_members_as_percent_of_their_mean_size": 0.0}, "PBEsol against r²SCAN": {"on_each_member's_sign": {"agree": 2, "disagree": 0}, "on_each_pair's_order": {"agree": 1, "disagree": 0}, "mean_difference": 0.0, "mean_absolute_difference_as_percent_of_the_mean_size": 0.0, "mean_absolute_difference_in_changes_between_members_as_percent_of_their_mean_size": 0.0}}}, {"quantity": "shift from the substrate's own line, of a surface atom that the species has changed, in eV", "methods_and_checks": ["Plane-wave PAW DFT in VASP 6.6.1, as the difference of total energies with and without a core hole, corrected on a surface for the hole's periodic images. Each functional takes the same structure, which r²SCAN+rVV10 in our DFT code relaxed, mostly from a learned potential's proposal. Each element's binding energies are tied to one measured line, so the functionals' agreement on their size shows little, and it's their changes between members that test them. The runs have a frozen core, and on our test molecules r²SCAN's 2p shifts of Al, Si, P and S were on average 6 to 7% larger than all-electron PySCF's, by up to 0.6 eV, and some metals' were off by as large a share or more. A small shift whose initial- and final-state parts nearly cancel can be off by a larger one. A member with unlike atoms of an element gives the sort that its note names. Unless the quantity names an element, that atom can be of another element from one member to the next, as the one that binds comes first. Outside metals each face has its own zero, its vacuum level, so a change of binding energy between faces includes that of their potentials, and spectra wouldn't show it as it stands. Members can differ in their site and coverage, and their own records have the known errors."], "members": [{"member": "0", "note": "1s of surface O bonded to Ti, and to Ti of the species; its sort is unchecked against measurements", "r²SCAN": -0.12, "HSE06": -0.17, "PBEsol": -0.08}, {"member": "1", "note": "1s of surface O bonded to Ti, and to Ti of the species; its sort is unchecked against measurements", "r²SCAN": 0.04, "HSE06": -0.04, "PBEsol": 0.07}], "agreement": {"margin": 0.1, "all methods": {"on_each_member's_sign": {"agree": 0, "disagree": 0, "too_close_to_tell": 2}, "on_each_pair's_order": {"agree": 1, "disagree": 0}}, "HSE06 against r²SCAN": {"on_each_member's_sign": {"agree": 1, "disagree": 0, "too_close_to_tell": 1}, "on_each_pair's_order": {"agree": 1, "disagree": 0}, "mean_difference": -0.065, "mean_absolute_difference_as_percent_of_the_mean_size": null, "mean_absolute_difference_in_changes_between_members_as_percent_of_their_mean_size": 18.7}, "PBEsol against r²SCAN": {"on_each_member's_sign": {"agree": 0, "disagree": 0, "too_close_to_tell": 2}, "on_each_pair's_order": {"agree": 1, "disagree": 0}, "mean_difference": 0.035, "mean_absolute_difference_as_percent_of_the_mean_size": null, "mean_absolute_difference_in_changes_between_members_as_percent_of_their_mean_size": 6.2}}}]}